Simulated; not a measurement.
{"title": "CF₂ inserting into the Si–O back bond of (*O)SiF₃, on amorphous SiO₂ with 4.1 F per nm² (after 2 HF), at site 1", "sort": "insertion into a back bond", "process": "chemical etching, by neutral molecules or atoms in a vacuum, with no ions, light or solvent", "equation": "(*O)SiF₃ + CF₂(g) → SiF₃–CF₂–*O", "notation": "A star marks an atom that is bound to the rest of the solid, a dot a dangling bond, and (g) one molecule or atom in the gas.", "surface": "amorphous SiO₂ with 4.1 F per nm². The surface had already been through (*O)₃SiF + HF(g) → (*O)₂SiF₂ + *OH. Then came (*O)₂SiF₂ + HF(g) → (*O)SiF₃ + *OH. Each earlier step gave the lowest such product that a search found, whatever its barrier. The values are those of this slab's site 1 alone, and a glass's other sites can differ widely, even with the same formula.", "molecules": ["CF₂, difluorocarbene"], "series": [{"series": "An insertion into one of a surface atom's bonds (the etchant: CF₂; the atom's end groups: F₃; the atom's bonds to the solid: 1; the earlier steps: 2 × HF; the kind of bond: one to the solid)", "what_changes": "the surface and its site", "here": "amorphous SiO₂ with 4.1 F per nm²; site 1; (*O)SiF₃; bond to *O (a back bond)"}, {"series": "An insertion into one of a surface atom's bonds (the etchant: CF₂; the surface: amorphous SiO₂ with 4.1 F per nm²; the site: 1; the atom's end groups at first: F; the kind of bond: one to the solid; the earlier steps' gas: HF)", "what_changes": "the number of earlier steps on that atom", "here": "2, (*O)SiF₃, bond to *O (a back bond)"}], "method": {"slab": "The slab was cut from a glass that the learned potential PET-MAD-S 1.6 quenched from the melt, and that r²SCAN+rVV10 relaxed to zero stress. Its lower part is held, and the cut bonds there are capped with H or OH. That potential chose which silanols to condense, and annealed the top, and r²SCAN+rVV10 then chose among several forms. F took the place of every silanol's OH, and one Si bears two. For this record DFT relaxed all but the 34 held atoms of the slab's 99 (Si₂₉H₈O₅₄F₈), in a periodic cell of 12.05 by 12.04 Å at 91° (1.45 nm²) that is 25 Å high. The cell's sides and the held atoms' places were set beforehand, with our DFT code, another plane-wave PAW code.", "dft": "Plane-wave PAW DFT in VASP 6.6.1, with a cutoff of 500 eV, the Γ point alone, Gaussian smearing of 0.01 eV and a dipole correction. Each gas is one molecule in a box, at the same cutoff. The PAW datasets are VASP's C_GW_new, F_GW_new, H_GW, O_GW_new and Si, whose projectors are applied in real space on slabs. Structures were converged on r²SCAN+rVV10's own forces, to 0.03 eV/Å unless a doubt says otherwise, by our optimiser, in which a learned potential only chooses the next point. Each energy is then a single point from a fresh start, with its total moment held at a whole number. Where a closed shell on a slab had orbitals that polarise easily, or a narrow gap, a start with opposed moments was tried too, and a triplet if that won, if the gap was narrow or, in r²SCAN+rVV10, if one atom had filled and empty levels close together. A molecule with a small gap was tried at other total moments. Other methods began from r²SCAN+rVV10's moments, and on a slab kept an open shell's total. The lowest state is given, and that search can miss a lower one. The values in HSE06-D3(BJ), rev-vdW-DF2 and RPBE are such single points on r²SCAN+rVV10's structures, and not those methods' own minima or saddles. RPBE has no dispersion term, so can put a state that dispersion binds, as it does a large adsorbed molecule, far too high. Short launches in RPBE start each run, seed its spins, and print the charges of r²SCAN+rVV10's orbitals, which they then hold still. Their energies and forces, of which VASP can warn, aren't used. HSE06's exact exchange is on VASP's coarser grid (PRECFOCK = Fast), which by an estimate puts about 1% of such cases off by 0.02 to 0.05 eV, or over 10% of a small value.", "search": "Paths were searched with the potential PET-MAD (PET-MAD-S 1.6, learned from r²SCAN without spin), with D3(BJ) added. From 1 choice of reacting atoms it relaxed 99 poses with the bonds half made, tried to climb from 5 of them to saddles, and drove the bonds from 10 other starts, and found 10 paths, repeats included. 2 of the lowest paths were then tried in DFT. The record gives one that runs downhill from the gas if there is one, and otherwise the lowest, preferring those without side reactions. Each saddle has a negative curvature in DFT, and was followed down on both sides. A lower path, or another reaction altogether, may exist. Any barrier between the gas and the path's start wasn't searched for in DFT. Beside those counts, a second search from 21 new starts, with another learned potential, offered DFT one further path. The path that is given came from it. The lowest product was also sought by a second search, from new starts.", "clusters": "A value “on a cluster” is the slab's in HSE06-D3(BJ), plus the named method's less HSE06-D3(BJ)'s on CH3F5OSi2, which is cut from each structure around the reacting atoms, with H on its 3 cut bonds. A gas is its own cluster. Those runs are PySCF's, all-electron and scalar-relativistic (X2C), with density fitting and no counterpoise correction. The functionals are in x2c-TZVPPall with added diffuse functions, and the VV10 and rVV10 terms are evaluated on densities that were converged without them. CCSD(T) is on restricted Hartree–Fock orbitals in x2c-TZVPPall, with a frozen core, and without the empty natural orbitals that MP2 and HSE06 hardly fill. MP2 adds those orbitals and the step to x2c-QZVPPall with diffuse functions, without extrapolating. Whatever the cluster leaves out, such as most of a molecule's binding by dispersion, stays the hybrid's. As a test of the cut, the change from r²SCAN+rVV10 to HSE06-D3(BJ) in the barrier differs by 0.11 eV between cluster and slab, or 15% of that value. In six steps of deposition, ωB97M-V's values on a cluster lay a mean 0.07 eV (6%) from its values on the whole slab in our DFT code, mostly binding more, and 0.19 eV (25%) for one adsorption.", "zero_point_terms": "They are harmonic, from the vibrations of 9 atoms at and around the reacting bonds, with all the others held. DFT's are from central differences of 0.03 Å, which soften the turning of an X–H, so that a free H₂'s or HF's reads up to about 200i cm⁻¹. "}, "known_errors": ["Where 17 saddles from the same search were set against experiments, mostly for small molecules on silicon and metals, r²SCAN+rVV10's energy from the gas was off by 0.38 eV on average (70% of their mean size), and too low in 16. Against seven measured activation energies of eliminations from silanes, halodisilanes and germanes in the gas, r²SCAN+rVV10 with zero-point terms was off by 0.18 eV on average (8%), and missed our mark on the changes between like reactions (0.28 eV off, or about 100% of their mean size). On those molecules ωB97M-V (7%) and CCSD(T) (5%) met our marks. These checks, and any counts of repeated searches, are from calculations in our DFT code, another code. The quickest 26 of 28 steps that were searched afresh in both codes had the same sort of outcome, though in one a search found only a part of the path. Their r²SCAN+rVV10 barriers and other energies differed by a mean 0.018 eV (under 2%), and by at most 0.05 eV but for two reaction energies (0.13 and 0.28 eV), whose searches probably found different products. The other 2 weren't compared.", "In a random 44 steps with a whole barrier, a harder search from another seed moved that by a mean 0.04 eV (3%), and lowered no highest saddle by over 0.05 eV, but in two it found only a barrier 0.3 or 0.5 eV (5 or 48%) higher. Of eight with a partial or stray path, it lowered one by 1.05 eV (75% of those barriers' mean). Of 11 with no barrier, it gave a saddle in one. ", "Energies are electronic ones, extrapolated to no smearing, with no zero-point, thermal or entropy terms and no spin–orbit coupling. They hold for this slab and coverage, and the slab's size wasn't varied for this case.", "A surface that earlier steps prepared may not be in its lowest form. "], "reacting_bonds": {"mechanism_searched": "The bond parts, and CF₂ bridges its two atoms.", "site_and_mechanism": "directly", "bonds_to_form": ["Si74–C100", "O63–C100"], "bonds_to_break": ["Si74–O63"]}, "outcome": "Two saddles were found on the path.", "values": [{"quantity": "barrier", "definition": "The energy of saddle 2 less that of the path's start. It's the path's largest rise from a minimum to a later saddle.", "eV": {"r²SCAN+rVV10": 0.71, "CCSD(T) on a cluster": 1.27, "HSE06-D3(BJ)": 0.92, "rev-vdW-DF2": 0.83, "RPBE": 1.46, "ωB97M-V on a cluster": 1.13}, "agreement": "The slab's 3 methods with dispersion span 0.21 eV, or 30% of r²SCAN+rVV10's value.", "zero_point_term_to_add_eV": {"r²SCAN+rVV10": 0.07}}, {"quantity": "saddle's energy from the gas", "definition": "The energy of saddle 2 less that of the reactants apart. It's negative where the saddle lies below the gas's level.", "eV": {"r²SCAN+rVV10": 0.41, "CCSD(T) on a cluster": 1.05, "HSE06-D3(BJ)": 0.69, "rev-vdW-DF2": 0.59, "RPBE": 1.6, "ωB97M-V on a cluster": 0.9}, "agreement": "The slab's 3 methods with dispersion agree on the sign, and span 0.28 eV, or 68% of r²SCAN+rVV10's value. RPBE, without dispersion, has the same sign as r²SCAN+rVV10.", "zero_point_term_to_add_eV": {"r²SCAN+rVV10": 0.09}}, {"quantity": "reverse barrier", "definition": "The energy of saddle 2 less that of the path's end. It's the largest such rise on the way back from the path's end.", "eV": {"r²SCAN+rVV10": 0.97, "CCSD(T) on a cluster": 1.1, "HSE06-D3(BJ)": 1.1, "rev-vdW-DF2": 1.0, "RPBE": 1.18, "ωB97M-V on a cluster": 1.06}, "agreement": "The slab's 3 methods with dispersion span 0.13 eV, or 13% of r²SCAN+rVV10's value.", "zero_point_term_to_add_eV": {"r²SCAN+rVV10": -0.04}}, {"quantity": "largest rise", "definition": "Each method's own largest rise from one state to a later one, between the reactants and the products, among the states that it calculated. In r²SCAN+rVV10 it's from the path's start to saddle 2.", "eV": {"r²SCAN+rVV10": 0.71, "CCSD(T) on a cluster": 1.27, "HSE06-D3(BJ)": 0.92, "rev-vdW-DF2": 0.83, "RPBE": 1.6, "ωB97M-V on a cluster": 1.13}, "agreement": "The slab's 3 methods with dispersion span 0.21 eV, or 30% of r²SCAN+rVV10's value.", "zero_point_term_to_add_eV": {"r²SCAN+rVV10": 0.07}}, {"quantity": "adsorption energy", "definition": "The energy of the path's start less that of the reactants apart. It's negative where the gas binds, before it reacts. Only places near the reacting sites were searched.", "eV": {"r²SCAN+rVV10": -0.3, "CCSD(T) on a cluster": -0.23, "HSE06-D3(BJ)": -0.23, "rev-vdW-DF2": -0.24, "RPBE": 0.14, "ωB97M-V on a cluster": -0.23}, "agreement": "The slab's 3 methods with dispersion agree on the sign, and span 0.07 eV, or 23% of r²SCAN+rVV10's value. RPBE, without dispersion, has the opposite sign to r²SCAN+rVV10.", "zero_point_term_to_add_eV": {"r²SCAN+rVV10": 0.02}}, {"quantity": "reaction energy", "definition": "The energy of the path's end less that of the reactants apart. It's negative where the step releases energy. The product is the minimum in which this path ends, and may not be the lowest.", "eV": {"r²SCAN+rVV10": -0.56, "CCSD(T) on a cluster": -0.05, "HSE06-D3(BJ)": -0.41, "rev-vdW-DF2": -0.41, "RPBE": 0.42, "ωB97M-V on a cluster": -0.16}, "agreement": "The slab's 3 methods with dispersion agree on the sign, and span 0.15 eV, or 27% of r²SCAN+rVV10's value. RPBE, without dispersion, has the opposite sign to r²SCAN+rVV10.", "zero_point_term_to_add_eV": {"r²SCAN+rVV10": 0.12}}, {"quantity": "reaction energy to the lowest product found", "definition": "The same equation's energy, to the lowest product of a separate search over sites and conformers, which a learned potential proposed and DFT relaxed. No path to that product was calculated. This case's series take this value. Its route or site: directly. In it O63 is bonded to C100 and Si48; Si74 is bonded to F94, F96, F98 and C100; C100 is bonded to O63, F102, F101 and Si74. In the lowest product F101 lies 2.5 Å under Si74, where it may not get directly from the gas. In the lowest product F102 lies 2.5 Å under Si74, where it may not get directly from the gas.", "eV": {"r²SCAN+rVV10": -1.14, "HSE06-D3(BJ)": -1.03, "rev-vdW-DF2": -1.09, "RPBE": -0.48}, "agreement": "The slab's 3 methods with dispersion agree on the sign, and span 0.11 eV, or 10% of r²SCAN+rVV10's value. RPBE, without dispersion, has the same sign as r²SCAN+rVV10."}], "rate_constants": {"about": "log₁₀ of rates in s⁻¹ over one saddle at one site, by harmonic transition-state theory. Each takes its method's energies, and r²SCAN+rVV10's quantum vibrations of the atoms that the zero-point terms cover, with those under 50 cm⁻¹ raised to that. The spread is that of the methods with dispersion. It isn't the whole error, since tunnelling, other paths, anharmonic motion and the other atoms' entropy are left out. None is given where a barrier is too low for the theory, or from a molecule that the method binds by under 3kT. They haven't been checked against measurements, and aren't rates of growth or etching.", "tables": [{"of": "From the gas over saddle 2. It's for a free site and an ideal gas at 1 Torr, and holds while adsorbed molecules mostly desorb again. None is given where they would mostly fill the site.", "rates": [{"celsius": 25, "log10_per_second": {"r²SCAN+rVV10": -8.7, "CCSD(T) on a cluster": -19.4, "HSE06-D3(BJ)": -13.4, "rev-vdW-DF2": -11.7, "RPBE": -28.7, "ωB97M-V on a cluster": -17.0}, "spread_in_decades": 10.7}, {"celsius": 250, "log10_per_second": {"r²SCAN+rVV10": -5.1, "CCSD(T) on a cluster": -11.2, "HSE06-D3(BJ)": -7.8, "rev-vdW-DF2": -6.8, "RPBE": -16.5, "ωB97M-V on a cluster": -9.8}, "spread_in_decades": 6.1}, {"celsius": 600, "log10_per_second": {"r²SCAN+rVV10": -3.0, "CCSD(T) on a cluster": -6.7, "HSE06-D3(BJ)": -4.7, "rev-vdW-DF2": -4.1, "RPBE": -9.9, "ωB97M-V on a cluster": -5.9}, "spread_in_decades": 3.7}]}, {"of": "From the path's start over saddle 2. The molecule can desorb instead, so this doesn't rank gases by how readily they react.", "rates": [{"celsius": 25, "log10_per_second": {"r²SCAN+rVV10": -3.2, "CCSD(T) on a cluster": -12.7, "HSE06-D3(BJ)": -6.8, "rev-vdW-DF2": -5.2, "RPBE": null, "ωB97M-V on a cluster": -10.3}, "spread_in_decades": 9.5}, {"celsius": 250, "log10_per_second": {"r²SCAN+rVV10": 2.0, "CCSD(T) on a cluster": -3.4, "HSE06-D3(BJ)": 0.0, "rev-vdW-DF2": 0.9, "RPBE": null, "ωB97M-V on a cluster": -2.0}, "spread_in_decades": 5.4}, {"celsius": 600, "log10_per_second": {"r²SCAN+rVV10": 4.8, "CCSD(T) on a cluster": null, "HSE06-D3(BJ)": null, "rev-vdW-DF2": null, "RPBE": null, "ωB97M-V on a cluster": null}}]}, {"of": "Backwards from the path's end over saddle 2.", "rates": [{"celsius": 25, "log10_per_second": {"r²SCAN+rVV10": -3.8, "CCSD(T) on a cluster": -5.9, "HSE06-D3(BJ)": -5.9, "rev-vdW-DF2": -4.2, "RPBE": -7.2, "ωB97M-V on a cluster": -5.2}, "spread_in_decades": 2.1}, {"celsius": 250, "log10_per_second": {"r²SCAN+rVV10": 3.2, "CCSD(T) on a cluster": 2.0, "HSE06-D3(BJ)": 1.9, "rev-vdW-DF2": 2.9, "RPBE": 1.2, "ωB97M-V on a cluster": 2.4}, "spread_in_decades": 1.3}, {"celsius": 600, "log10_per_second": {"r²SCAN+rVV10": 6.9, "CCSD(T) on a cluster": 6.1, "HSE06-D3(BJ)": 6.1, "rev-vdW-DF2": 6.7, "RPBE": 5.7, "ωB97M-V on a cluster": 6.4}, "spread_in_decades": 0.8}]}]}, "states": {"about": "All of these are r²SCAN+rVV10's, unless a key names another method. An atom's number is its place in the cell, and a bonded neighbour is any atom within about 1.3 times the sum of the covalent radii, which at a saddle can be a mere contact. Energies count from the surface before the step, with any arriving gas far away. An imaginary wavenumber is from DFT's curvature along a direction that the optimiser's model gave, so its size is roughly a lower limit. Stiff vibrations are the harmonic ones above 1300 cm⁻¹, of the atoms around the reacting bonds alone. A slab's gap and edges are those of the whole thin slab at its k-points, surface states and underside included, so they aren't the material's own. Where a molecule has no bound empty level, its LUMO is a state of its box. The dipole is the whole cell's, and is positive where its positive end is on top. Bader's charges are from VASP's smooth valence density, in basins that critic2 found, and in tests lay up to 0.23 e from those of our DFT code (about 6% of Si's, and 10% of H's). ", "in_order": [{"state": "the surface before the step", "is": "a minimum", "lengths_Å": {"Si74–O63": 1.6}, "bonded_neighbours_Å": {"O63": "Si74 1.60, Si48 1.61", "Si74": "F98 1.56, F96 1.57, F94 1.57, O63 1.60"}, "bader_charges_e": {"O63": -1.62, "Si74": 3.29}, "gap_eV": {"r²SCAN+rVV10": 6.56, "HSE06-D3(BJ)": 7.71}, "band_edges_from_the_vacuum_eV": {"r²SCAN+rVV10": {"highest_filled": -8.7, "lowest_empty": -2.14}, "HSE06-D3(BJ)": {"highest_filled": -9.67, "lowest_empty": -1.96}}, "dipole_e_Å": -0.75, "angles_deg": {"Si74–O63–Si48": 145}}, {"state": "the arriving gas", "is": "a molecule of CF₂", "bonded_neighbours_Å": {"C100": "F102 1.31, F101 1.31"}, "bader_charges_e": {"C100": 1.35}, "homo_lumo_gap_eV": {"r²SCAN+rVV10": 4.25, "HSE06-D3(BJ)": 5.7}}, {"state": "the path's start", "is": "a minimum", "energy_eV": -0.3, "lengths_Å": {"Si74–C100": 4.6, "O63–C100": 5.3, "Si74–O63": 1.6}, "bonded_neighbours_Å": {"O63": "Si74 1.60, Si48 1.61", "Si74": "F98 1.56, F94 1.57, F96 1.57, O63 1.60", "C100": "F101 1.30, F102 1.31"}, "bader_charges_e": {"O63": -1.62, "Si74": 3.29, "C100": 1.36, "sum over the atoms from the gas": 0.01}, "gap_eV": {"r²SCAN+rVV10": 4.25, "HSE06-D3(BJ)": 5.72}, "dipole_e_Å": -0.66}, {"state": "saddle 1", "is": "a saddle", "energy_eV": -0.09, "lengths_Å": {"Si74–C100": 2.65, "O63–C100": 3.04, "Si74–O63": 1.61}, "angles_deg": {"O63–Si74–C100": 88, "Si74–O63–C100": 60}, "bonded_neighbours_Å": {"O63": "Si74 1.61, Si48 1.63", "Si74": "F96 1.57, F98 1.57, F94 1.60, O63 1.61", "C100": "F101 1.30, F102 1.30"}, "bader_charges_e": {"O63": -1.61, "Si74": 3.27, "C100": 1.36, "sum over the atoms from the gas": 0.04}, "gap_eV": {"r²SCAN+rVV10": 4.41, "HSE06-D3(BJ)": 5.85}, "dipole_e_Å": -0.53}, {"state": "intermediate 1", "is": "a minimum", "energy_eV": -0.22, "lengths_Å": {"Si74–C100": 2.07, "O63–C100": 2.61, "Si74–O63": 1.65}}, {"state": "saddle 2", "is": "a saddle", "energy_eV": 0.41, "lengths_Å": {"Si74–C100": 1.87, "O63–C100": 1.73, "Si74–O63": 1.89}, "angles_deg": {"O63–Si74–C100": 55, "Si74–O63–C100": 62}, "imaginary_wavenumber_per_cm": 220, "stiff_vibrations_per_cm": [1365], "bonded_neighbours_Å": {"O63": "Si48 1.65, Si74 1.89, C100 1.73", "Si74": "F96 1.58, F98 1.59, F94 1.61, C100 1.87, O63 1.89", "C100": "F101 1.29, F102 1.31, O63 1.73, Si74 1.87"}, "bader_charges_e": {"O63": -1.4, "Si74": 3.24, "C100": 1.16, "sum over the atoms from the gas": -0.16}, "gap_eV": {"r²SCAN+rVV10": 6.23, "HSE06-D3(BJ)": 7.6}, "dipole_e_Å": -0.59}, {"state": "the path's end", "is": "a minimum", "energy_eV": -0.56, "lengths_Å": {"Si74–C100": 1.9, "O63–C100": 1.36, "Si74–O63": 2.66}, "bonded_neighbours_Å": {"O63": "C100 1.36, Si48 1.63", "Si74": "F98 1.56, F96 1.57, F94 1.58, C100 1.90", "C100": "F101 1.36, F102 1.37, O63 1.36, Si74 1.90"}, "bader_charges_e": {"O63": -1.4, "Si74": 3.16, "C100": 1.21, "sum over the atoms from the gas": -0.11}, "gap_eV": {"r²SCAN+rVV10": 6.54, "HSE06-D3(BJ)": 7.59}, "dipole_e_Å": -0.72}]}, "structures": {"about": "Positions in Å of the reacting groups and the atoms that hold them, with the vacuum along +z. The minima and saddles are r²SCAN+rVV10's. The slab is periodic in its plane, so two bonded atoms may be printed a cell apart.", "the path's start": "Si48 7.52 2.56 11.96; O63 6.76 3.26 13.20; Si74 5.40 3.33 14.04; F94 4.47 2.12 13.70; F96 4.63 4.64 13.65; F98 5.69 3.40 15.57; C100 4.96 7.64 15.58; F101 4.35 6.59 16.06; F102 5.59 8.15 16.61", "saddle 1": "Si48 7.50 2.55 11.98; O63 6.69 3.21 13.22; Si74 5.11 3.02 13.51; F94 4.72 1.79 12.56; F96 4.27 4.23 12.94; F98 4.55 2.54 14.89; C100 5.35 4.84 15.41; F101 5.69 4.55 16.62; F102 4.46 5.78 15.50", "saddle 2": "Si48 7.48 2.53 11.99; O63 6.58 3.19 13.20; Si74 4.89 2.57 13.80; F94 4.87 1.47 12.63; F96 4.06 3.80 13.25; F98 3.95 1.83 14.84; C100 6.16 3.45 14.86; F101 7.09 3.00 15.64; F102 6.08 4.75 14.98", "the path's end": "Si48 7.49 2.58 11.95; O63 6.66 3.44 13.05; Si74 4.79 2.35 14.59; F94 4.74 1.38 13.35; F96 3.64 3.40 14.39; F98 4.50 1.62 15.94; C100 6.41 3.32 14.39; F101 7.49 2.83 15.04; F102 6.20 4.58 14.88"}, "notes_on_the_results": {"doubts": ["This is one patch of 1.5 nm² of one glass, whose sites differ from each other and from other patches'. It has strained small rings, and hollows about 5 Å deep. Its highest filled level lies at its back."]}, "run_times": ["search for the lowest product with the learned potential PET-MAD and D3(BJ), 3 runs (97 to 102 atoms): 402 to 794 s each on 16 vCPUs (AMD EPYC, Intel Xeon).", "relaxations with the learned potential PET-MAD and D3(BJ) (99 atoms): 539 s on 8 vCPUs (AMD EPYC).", "search for the step's paths with the learned potential PET-MAD and D3(BJ) (102 atoms): 3,026 s on 16 vCPUs (AMD EPYC).", "starts for a second search with the learned potential PET-MAD and D3(BJ) (102 atoms): 473 s on 8 vCPUs (AMD EPYC).", "searches for saddles and their ends with a learned potential, and not DFT (102 atoms): 171 s on one shared H100.", "single points on a second search's paths with the learned potential PET-MAD and D3(BJ) (102 atoms): 51 s on 4 vCPUs (Intel Xeon).", "first guesses at the step's saddles with the learned potential PET-MAD and D3(BJ) (102 atoms): 368 s on 16 vCPUs (AMD EPYC).", "relaxations with a learned potential, and not DFT (102 atoms): 41 s on one shared H100.", "checks of the proposed structures with the learned potential PET-MAD and D3(BJ) (102 atoms): 37 s on 8 vCPUs (AMD EPYC).", "single points of a molecule or a capped cluster in HSE06-D3(BJ), ωB97M-V, r²SCAN+rVV10, in a triple-zeta basis, in PySCF, 6 runs (3 to 12 atoms): 28 to 191 s each on 8 vCPUs (AMD EPYC, Intel Xeon).", "CCSD(T) of a molecule or a capped cluster in a triple-zeta basis, with MP2 in a quadruple-zeta one, in PySCF, 2 runs (3 to 9 atoms): 13 to 94 s each on 8 vCPUs (AMD EPYC).", "CCSD(T) of a molecule or a capped cluster in a triple-zeta basis, with MP2 in a quadruple-zeta one, in PySCF, 4 runs (12 atoms): 442 to 588 s each on 16 vCPUs (AMD EPYC, Intel Xeon)."]}